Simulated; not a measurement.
{"formula": "In2GeTe6", "space_group": "C2/c", "property": "band gap under pressure", "method": {"name": "r²SCAN+rVV10, from cells of slightly less and more volume with the shape and atoms relaxed, at 0 K", "program": "dft", "known_error": "In our tests of r²SCAN on nine mostly stiff crystals without moments, the gap's dE/d ln V was on average 1.0 eV from the measured one and its dE/dP 7 meV per GPa, though a soft crystal's error per GPa can be many times that."}, "notes": ["The slopes leave out spin–orbit coupling, which can change them.", "The remaining notes are on the crystal's structure and ground state.", "Without spin–orbit coupling, a narrow gap in r²SCAN+rVV10 of a compound of Sb, Te, Hg or Tl can be too wide as well as too narrow."], "caution": "Some of these results are doubtful; see the notes after them.", "structure": {"cell": {"a": 14.448, "b": 13.701, "c": 7.856, "beta": 119.39}, "sites": [["In", "8f", 0.2032, 0.1089, 0.453], ["Ge", "4e", 0, 0.3569, 0.25], ["Te", "8f", 0.082, 0.058, 0.6351], ["Te", "8f", 0.12, 0.4497, 0.5709], ["Te", "8f", 0.1386, 0.2649, 0.1845]], "relaxed_in": "r²SCAN+rVV10", "starting_structure": "a calculated one from the Alexandria database"}, "values": {"gap_slope_with_pressure_meV_per_GPa": -150, "gap_slope_with_log_volume_eV": 1.56, "least_direct_gap_slope_with_log_volume_eV": null, "hydrostatic_bulk_modulus_GPa": 10.4}, "ground_state": {"method": "r²SCAN+rVV10", "program": "dft", "energy_above_hull_meV_per_atom": 119, "band_gap_eV": 0.9, "band_gap_with_spin_orbit_eV": 0.91, "magnetic_order": "none"}, "notes_on_the_results": {"notes": ["With 2% less and more volume (steps of 0.02 in ln V), and the shape and atoms relaxed, the pressure changes by +0.21 and −0.20 GPa, which is a bulk modulus of 10.4 GPa. Each 1% of volume changes a by 0.02%, b by 0.16% and c by 0.86%, and the angles too.", "The r²SCAN+rVV10 gap changes by −30 meV when squeezed and by +32 meV when stretched, so dE/d ln V is 1.56 eV and dE/dP is −150.4 meV per GPa.", "The least direct gap changes by −54 meV when squeezed and by +25 meV when stretched. Those make no single slope. The squeezed side alone gives a dE/d ln V of 2.72 eV and the stretched side 1.24, and neither counts as a result."]}, "run_times": {"this_property": ["r²SCAN+rVV10 relaxation in a fixed cell, 9 runs (18 atoms, 75 k-points): from 25 s (3 steps) to 61 s (6 steps) on 16 vCPUs (AMD EPYC), summing to 6.3 min.", "r²SCAN+rVV10 single point with band energies, 3 runs (18 atoms, 36 k-points, bands at 31 k-points): 15 to 19 s each on 16 vCPUs (AMD EPYC), summing to 50 s.", "Together these used 1.9 vCPU-hours."]}}